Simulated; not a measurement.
{"formula": "PdRuF6", "space_group": "P-31c", "property": "orbital make-up of the electronic states", "method": {"name": "r²SCAN, with Löwdin's projections of the states", "program": "our DFT code", "known_error": "In our tests on 61 crystals, our DFT code and VASP agreed within 0.05 eV on a centre and 1 point on a share nine times in ten, but another choice of orbitals often changes a share by 10 to 60% of itself, and typically moves a centre by 0.1 eV, or by 0.3 for an early metal's d and 0.7 for a metal's p."}, "notes": ["Our DFT code projects the states on free atoms' orbitals, made orthogonal by Löwdin's method, and our own script averages over energy, so counts and shares are approximate.", "A shell's centre is the mean energy of the middle 80% of its filled states, over all its element's atoms, and its marks are the means around their 10% and 90% points. Its count includes its share of the bonds, so a formally empty shell has one too.", "What a shell has below the lowest energy that is counted, as in the 2s bands of N, O and F, is left out, so its count can be short.", "Energies are from the valence-band top, and states are counted down to −12 eV. A shell may have gaps between its marks, so its centre is a mean and needn't be a level. Weight in a distant band can pull a mark far out, and the centre too.", "The shares of the highest filled and the lowest empty state are means over any states that are degenerate with them. Those within 0.3 eV can differ, since a flatter band nearby can outweigh that state.", "The rest of the states lies in shells that aren't named, such as most elements' outer s, or in no orbital, as between the atoms. Most metals' empty p shells aren't projected on, so their neighbours' counts and shares take in part of that weight.", "The remaining notes are on the crystal's structure and ground state.", "r²SCAN can choose the wrong magnetic order, or give one to a crystal that really has none."], "caution": "The crystal's structure or ground state is in some doubt; see the notes after the results.", "values": {"filled_shells": {"Pd 4d": {"electrons_per_atom": 8.3, "centre_eV": -2.38, "lower_mark_eV": -5.9, "upper_mark_eV": -1.3}, "Ru 4d": {"electrons_per_atom": 5.6, "centre_eV": -4.07, "lower_mark_eV": -7.6, "upper_mark_eV": -0.4}, "F 2p": {"electrons_per_atom": 5.5, "centre_eV": -5.02, "lower_mark_eV": -7.1, "upper_mark_eV": -2.9}}, "shares_within_0.3_eV_of_the_valence_band_top_percent": {"Ru 4d": 64, "F 2p": 21, "Pd 4d": 12, "the rest": 3}, "shares_within_0.3_eV_of_the_conduction_band_bottom_percent": {"Ru 4d": 67, "F 2p": 22, "Pd 4d": 8, "the rest": 2}, "shares_of_the_highest_filled_state_percent": {"Ru 4d": 71, "F 2p": 25, "Pd 4d": 1, "the rest": 3}, "shares_of_the_lowest_empty_state_percent": {"Ru 4d": 53, "Pd 4d": 25, "F 2p": 18, "the rest": 3}}, "structure": {"cell": {"a": 4.995, "c": 9.596}, "sites": [["Pd", "2c", "1/3", "2/3", 0.25], ["Ru", "2b", 0, 0, 0], ["F", "12i", 0.0125, 0.317, 0.6182]], "relaxed_in": "r²SCAN", "starting_structure": "a calculated one from the Alexandria database"}, "ground_state": {"method": "r²SCAN", "program": "our DFT code", "energy_above_hull_meV_per_atom": 7, "magnetic_order": "antiferromagnetic", "kind_of_order_is_decided_in_this_method": false}, "notes_on_the_results": {"notes": ["The remaining notes are on the crystal's structure and ground state.", "The crystal lies 7 meV per atom above another structure of this formula, one from Alexandria in space group R-3.", "The magnetic order is undecided, since the states that were compared may fill their orbitals differently.", "In its magnetic order, a distortion strains the crystal by up to 0.4% and shifts atoms by up to 0.05 Å, which is averaged out in the structure that is given.", "Without a U, the gap in r²SCAN of a compound with moments on an open d shell can be several times too narrow.", "The ground state leaves out spin–orbit coupling, which is strong on Ru, and can change or remove the moments, and with them the order and any gap."]}, "run_times": {"this_property": ["Our DFT code, r²SCAN single point with density of states (32 atoms, 72 k-points, 462-point k-mesh for the density of states, spin-polarised): 1.7 min on 16 vCPUs (AMD EPYC)."]}}